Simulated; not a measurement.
{"formula": "Ti2O3", "space_group": "P-1", "property": "a calculation that gave no result", "of": {"calculation": "a core-hole calculation", "settings": {"element": "Ti", "functional": "r2scan+u"}}, "method": {"name": "a core-hole calculation in r²SCAN+U, for the crystal as relaxed in r²SCAN+U (U = 1.4 eV on Ti)", "program": "dft"}, "notes": ["The remaining notes are on the crystal's structure and ground state.", "A real form can lie above another if it is made at high pressure or temperature. DFT can also misrank two forms, as r²SCAN puts rutile above anatase, and hcp Co above bcc.", "r²SCAN+U can choose the wrong magnetic order, or give one to a crystal that really has none.", "A U can give moments to a compound with one d electron that really has none, as it does the metal SrVO₃, and VO₂, whose ions really pair.", "With a U, an order of the d orbitals can distort a crystal far more than it really does."], "caution": "The crystal's structure or ground state is in some doubt; see the notes after the results.", "structure": {"cell": {"a": 5.151, "b": 5.219, "c": 5.5, "alpha": 118.08, "beta": 90.31, "gamma": 119.2}, "sites": [["Ti", "2i", 0.1432, 0.2901, 0.4471], ["Ti", "2i", 0.3527, 0.7088, 0.0561], ["O", "2i", 0.0566, 0.7963, 0.2407], ["O", "2i", 0.2418, 0.8114, 0.7491], ["O", "2i", 0.4601, 0.5027, 0.2542]], "relaxed_in": "r²SCAN+U (U = 1.4 eV on Ti)", "starting_structure": "a measured one from the Crystallography Open Database"}, "ground_state": {"method": "r²SCAN+U", "program": "dft", "energy_above_hull_meV_per_atom": 11, "magnetic_order": "antiferromagnetic", "kind_of_order_is_decided_in_this_method": false}, "notes_on_the_results": {"notes": ["The DFT code gave no binding energy, since with the hole the supercell's moments or occupations changed by more than it allows for a hole.", "The remaining notes are on the crystal's structure and ground state.", "The crystal's structure is within 0.1 Å of space group C2/c.", "The crystal's relaxation began in space group R-3c with 10 atoms in the primitive cell, and didn't keep that symmetry.", "The crystal lies 11 meV per atom above another structure of this formula, one from OQMD in space group Immm.", "The magnetic order is undecided, since a last start reached a state below the one that is given, and no other orders were tried there.", "Relaxed from the opposed order's symmetrised structure and larger moments, the crystal reaches a state with parallel spins that lies 0.8 meV per Ti below the state that is given, with a gap of about 0.7 eV. So it would distort, and the values are the undistorted crystal's."]}, "run_times": {"this_calculation": ["r²SCAN+U single point (20 atoms, 48 k-points, spin-polarised): 8 s on 16 vCPUs (AMD EPYC).", "PBEsol+U DFPT permittivity and Born charges with their ground state (20 atoms, 168 k-points, 192-point k-mesh for the field's response in a reduced basis, spin-polarised): 8.2 min on 16 vCPUs (AMD EPYC).", "pydefect, image-charge correction: 2 s on 4 vCPUs (AMD EPYC).", "r²SCAN+U ΔSCF core-level binding energy from a ground state and a core-hole run, with its final state rejected (80 atoms, 12 k-points, spin-polarised): 12 min on 16 vCPUs (AMD EPYC).", "Together these used 5.4 vCPU-hours."]}}